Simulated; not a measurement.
{"formula": "La2CuGe3", "space_group": "P-6m2", "property": "optical response and colour of a metal", "method": {"name": "r²SCAN", "program": "dft", "known_error": "In our tests on 21 metals, its reflectance near 633 nm missed the measured one by 4 percentage points in the median, but by 19 to 28 in copper, TiN and AuAl₂, and in an earlier test by 38 in VN."}, "notes": ["The spectrum is that of independent particles, without local fields or spin–orbit coupling. The free electrons' damping isn't calculated, but taken as 0.1 eV. The transitions between bands are smeared by 0.1 eV, and their lifetimes, which would smooth peaks and dips, are left out.", "A reflectance is a flat surface's at normal incidence, and the colour is that of its mirror reflection in daylight. They and ε are means over polarisations. The film is free-standing and has that mean ε, and the sunlight is AM1.5G. The sphere is far smaller than the wavelength, and a value for a range is a mean over photon energy. The dip is the lowest clear local minimum from 390 to 750 nm, and its place is only rough.", "r²SCAN misplaces the f levels of La, so the transitions from or to them are unreliable.", "The lowest plasmon is taken as the first energy at which ε₁ rises through zero with an ε₂ under 2, or under 5 if that zero is sharp. The strongest peak of energy loss can lie far higher. Over 8 eV ε₁ often grazes zero, so the plasmon can be many eV wide, and another zero could have counted. Its energy hasn't been tested against measurement."], "values": {"unscreened_plasma_energy_of_free_electrons_eV": 3.68, "least_unscreened_plasma_energy_over_polarisations_eV": 1.36, "polarisation_of_plasmon_and_onset": "across c", "lowest_plasmon_eV": 13.65, "interband_onset_eV": null, "reflectance_percent": {"450 nm": 51, "550 nm": 53, "633 nm": 58, "650 nm": 57}, "permittivity_at_633_nm": {"ε1": -0.97, "ε2": 25}, "dip_in_reflectance": {"wavelength_nm": 730, "reflectance_percent": 51}, "interband_ε2": {"0.5 eV": 29, "0.75 eV": 28, "1 eV": 27, "1.25 eV": 27, "1.5 eV": 22, "2 eV": 23, "3 eV": 12, "5 eV": 9.7}, "plasmonic_quality_−ε1/ε2_at_633_nm": 0.04, "colour_CIELAB": {"L*": 78, "a*": 3, "b*": 4, "C*": 5}, "sunlight_absorbed_by_an_opaque_piece_percent": 45, "daylight_through_a_10_nm_film_percent": 24, "width_of_hyperbolic_range_eV": 0.19, "absorption_of_a_small_sphere_in_water_um2_per_um3": {"400 to 700 nm": 16, "700 to 1350 nm": 5.0}, "mean_interband_ε2_from_800_to_2500_nm": 26}, "structure": {"cell": {"a": 4.305, "c": 8.569}, "sites": [["La", "2g", 0, 0, 0.2409], ["Cu", "1c", "1/3", "2/3", 0], ["Ge", "1d", "1/3", "2/3", 0.5], ["Ge", "1e", "2/3", "1/3", 0], ["Ge", "1f", "2/3", "1/3", 0.5]], "relaxed_in": "r²SCAN", "starting_structure": "a calculated one, made by putting other elements into a structure from the Materials Project or the Crystallography Open Database and relaxing it with the learned potential PET-OMat"}, "ground_state": {"method": "r²SCAN", "program": "dft", "energy_above_hull_meV_per_atom": 72, "magnetic_order": "none"}, "notes_on_the_results": {"notes": ["The free electrons' plasma energy is 3.68 eV (4.4 across c and 1.4 along c). The plasmon is given for light polarised across c, where the crystal conducts best. That polarisation's ε₁ first rises through zero at 1.62 eV, but with an ε₂ of 17 that is too damped to count as a plasmon. The lowest zero that is sharp, or has little loss, is the plasmon at 13.65 eV.", "For light polarised across c, the ε₂ of the transitions between bands is already over 1 at 0.3 eV, the lowest energy that is looked at, so no onset is given. A clear window, in which it stays under 1 just above the plasmon, is looked for only where the plasmon lies under 5 eV.", "At 633 nm, by axis, ε is 1.0 + 26i across c and −5.0 + 24i along c. Depending on the polarisation, it reflects 57% across c and 60% along c, a contrast of 3 points.", "Between 0.5 and 5 eV, a small sphere of it in water absorbs with its most prominent peak at 1.64 eV, where its cross-section for each volume is 8.1 μm² per μm³ and ε is 1.2 + 16i for the polarisation that absorbs most. By 5 eV that cross-section has risen further, to 53. The sphere's plasmon needs ε₁ near −3.5 and a small ε₂.", "From 0.34 eV to 0.53 eV the crystal is hyperbolic: ε₁ is negative for one polarisation and positive for another, and in both larger in size than ε₂. The loss matters least at 0.44 eV, where ε is −75 + 65i across c and 22 + 19i along c. Its lower end is set by the positive ε₁, and just beyond it ε is 20 + 20i along c. Its upper end is set by the negative ε₁, and just beyond it ε is −43 + 43i across c.", "The remaining notes are on the crystal's structure and ground state.", "The crystal lies 72 meV per atom above another structure of this formula, one from Alexandria in space group Fmmm."]}, "run_times": {"this_property": ["r²SCAN single point with independent-particle optics (6 atoms, 500 k-points, 106 bands, k·p interpolation between the k-points): 77 s on 4 vCPUs (Intel Xeon)."]}}